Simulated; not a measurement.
{"formula": "MnScO3", "space_group": "P2_1/c", "property": "lattice thermal conductivity", "of": {"temperature_K": 600}, "method": {"name": "the phonons' Boltzmann equation with three-phonon, four-phonon and isotope scattering but none by spins, and wave-like tunnelling between branches, on forces from r²SCAN+U", "program": "The DFT code, phono3py 4.13 and FourPhonon 1.3, with our own scripts for the force constants", "known_error": "In our tests near 300 K, some in PBEsol, crystals that were too anharmonic for this method or had imaginary modes came out at 0.3 to 4 times the measured value."}, "notes": ["The crystal is taken as perfectly ordered, and any mixing of its elements on one kind of site, as in a solid solution, would usually lower the conductivity, and greatly if their masses differ widely.", "The forces are those of the ferromagnetic state that was calculated, at 0 K. Heat that the spins carry is left out, and so is their scattering of phonons. That scattering would lower the lattice's part, above all where the spins are disordered. In our test at 300 K, MnF₂, MnO and MnTe, and NiO and Fe₂O₃ with a U, came out at 0.7 to 1.4 times their measured conductivities, but Cr₂O₃ at 3.4 times.", "An element's sites are numbered in the order in which the structure lists them.", "Wavevectors q are in the reciprocal axes of the conventional cell.", "The remaining notes are on the crystal's structure and ground state.", "A real form can lie above another if it is made at high pressure or temperature. DFT can also misrank two forms, as r²SCAN puts rutile above anatase, and hcp Co above bcc.", "In our tests on oxides, the gap in r²SCAN with a U missed measured ones by 0.5 eV on average, and was about as often too wide as too narrow.", "r²SCAN+U can choose the wrong magnetic order, or give one to a crystal that really has none."], "caution": "Some of these results are doubtful; see the notes after them.", "values": {"conductivity_W_per_m_K": null}, "structure": {"cell": {"a": 5.058, "b": 5.372, "c": 8.958, "beta": 120.02}, "sites": [["Mn", "2a", 0, 0, 0], ["Mn", "2d", 0.5, 0, 0.5], ["Sc", "4e", 0.205, 0.0726, 0.73], ["O", "4e", 0.1299, 0.1879, 0.4485], ["O", "4e", 0.197, 0.6804, 0.4016], ["O", "4e", 0.4239, 0.0758, 0.2732]], "relaxed_in": "r²SCAN+U (U = 1.7 eV on Mn)", "starting_structure": "a calculated one from the Materials Project"}, "ground_state": {"method": "r²SCAN+U", "program": "dft", "energy_above_hull_meV_per_atom": 51, "magnetic_order": "ferromagnetic", "kind_of_order_is_decided_in_this_method": false}, "notes_on_the_results": {"notes": ["The conductivity isn't settled, since at 600 K the calculated widths of its phonons are on average 9.6% of their frequencies, and we trust this perturbation theory only up to 8%. Without four-phonon scattering, whose calculated rates are unsure once they are so high, the mean width would be 5.9%. The fitted force constants give no imaginary phonon.", "The solution itself came to 2.10 W/(m K), as a mean over directions. That and the figures below may be far off, and count as no values. In our tests, crystals that were too anharmonic mostly came out at 0.4 to 0.9 times their measured conductivities, but CuI at 4 times. The force constants were fitted to the forces in 70 randomly displaced supercells, with Born charges found by perturbation theory with PBEsol+U, on the crystal as relaxed in that, with a U of 3.9 eV on Mn.", "By direction, the solution came to 2.21 W/(m K) along a, 2.28 along b and 2.14 along c, and its principal values are 1.69, 2.28 and 2.34. The lowest lies 26° from the normal to a and b.", "The heat capacity is 3.65 MJ/(m³ K). In displacements as large as classical thermal motion's, the cubic forces are 21% of the harmonic ones. The strongest bonds set that figure, which says little of a loosely held atom. Over all the modes, most of which carry little heat, the phonons' widths are on average 9.6% of their frequencies, and would be 5.9% without four-phonon scattering. Four-phonon collisions make 25% of the scattering of those that carry the heat.", "Half of the heat is carried by phonons below 141 cm⁻¹, and nine tenths below 519, in a spectrum that reaches 705. Half is carried by free paths of over 0.80 nm, in modes that hold 3.5% of the heat capacity. Half is carried by phonons that are faster than 2.6 km/s, and half by those that live longer than 0.36 ps. These medians follow whichever modes still carry the heat, so more scattering can raise them.", "By frequency, in steps of 100 cm⁻¹ from zero, the shares of the heat are 44, 15, 14, 11, 4 and 7%, with 4% above 600. By branch, counted from the lowest at each wavevector, the first 6 carry 14, 21, 10, 2, 1 and 1%, and the other 54 together 50%.", "These are the 8 modes with the largest shares of the heat on this mesh of 315 wavevectors, each with its number of equivalent wavevectors, its frequency, speed and lifetime, and their joint share: branch 2 at q = (0, 1/7, 0), ×2, 40 cm⁻¹, 4.4 km/s, 5.1 ps, 2.8%; branch 1 at q = (1/9, 0, 0), ×2, 31 cm⁻¹, 3.9 km/s, 6.2 ps, 2.2%; branch 1 at q = (1/9, 1/7, −1/5), ×4, 49 cm⁻¹, 3.9 km/s, 3.3 ps, 2.2%; branch 2 at q = (0, 0, 1/5), ×2, 38 cm⁻¹, 4.3 km/s, 4.5 ps, 2.0%; branch 3 at q = (0, 1/7, 0), ×2, 77 cm⁻¹, 8.4 km/s, 1.0 ps, 2.0%; branch 3 at q = (0, 0, 1/5), ×2, 50 cm⁻¹, 6.4 km/s, 2.0 ps, 1.9%; branch 2 at q = (1/9, 0, −1/5), ×2, 32 cm⁻¹, 3.9 km/s, 4.9 ps, 1.8%; branch 2 at q = (1/9, 1/7, −1/5), ×4, 56 cm⁻¹, 4.1 km/s, 2.1 ps, 1.6%. The modes nearest Γ also stand for the longer waves that the mesh misses, so their shares, and those of the lowest frequencies, depend on the mesh. The four-phonon rates are sampled at random, so the lifetime and share of a mode that is scattered mostly that way can be far off.", "It would be 22% higher without four-phonon scattering, the same with one isotope of each element, and the same by relaxation times, which treat every collision as resisting the flow. Tunnelling between modes gives 57% of it, or 1.2 W/(m K), which is left out of the shares of the heat above. Our own correction for the longest sound waves, which phono3py's mesh samples poorly, gives 5% of the conductivity. In grains of 100 nm, whose walls scatter every phonon, it is 2.06 W/(m K), or 98% as much. That includes 1.2 W/(m K) of tunnelling, which was calculated again with the walls' scattering added to the modes' widths. Of the heat in those grains, tunnelling aside, half is carried below 154 cm⁻¹ and nine tenths below 525, and the lowest three branches carry 43%. With tunnelling, the conductivity within such a grain is 2.17 W/(m K) along a, 2.24 along b and 2.10 along c. Tunnelling isn't calculated again for the mean values without four-phonon scattering and with one isotope of each element, but is held at 1.2 W/(m K).", "By the fitted force constants, the lowest optical mode at Γ is 100 cm⁻¹, with 53% of its kinetic energy on O (40% on O1 and 11% on O2), 29% on Mn (25% on Mn1) and 18% on Sc; and the lowest mode of the waves that double the cell, at q = (1/2, 0, 0), is 31 cm⁻¹, with 46% of its kinetic energy on O (35% on O1), 34% on Sc and 20% on Mn (20% on Mn1). Under 40 cm⁻¹ the fit can be off by tens of cm⁻¹, and can hide a weak instability. A mode can be low because its atoms are heavy, so these shares needn't show which atom is held most loosely.", "At 600 K its phonons are strongly damped. Heat then also shifts their frequencies, which is left out, and can change the value by a third or more.", "In its harmonic spectrum, by frozen waves, a mode at Γ or on the zone's boundary is too soft, beside the calculation's noise, to be sure of its frequency or that it's real.", "The remaining notes are on the crystal's structure and ground state.", "The crystal lies 51 meV per atom above another structure of this formula, one from the Materials Project in space group P6_3cm.", "The magnetic order is undecided, since the lowest states are too close to rank with confidence.", "The gap depends on the order: in r²SCAN+U and on the same k-points, another state, with opposed spins and no net moment, has a gap that is 0.35 eV wider."]}, "run_times": {"this_property": ["Drawing of randomly displaced supercells: 2 s on 4 vCPUs (AMD EPYC).", "r²SCAN+U single point, 74 runs (spin-polarised): from 34 s (60 atoms, 12 k-points) to 2.6 min (100 atoms, 18 k-points) on 16 vCPUs, summing to 85 min.", "PBEsol+U single point, 4 runs (20 atoms, spin-polarised): from 12 s (24 k-points, light settings) to 23 s (48 k-points) on 4 vCPUs (AMD EPYC), summing to 71 s.", "PBEsol+U single point (20 atoms, 200 k-points, spin-polarised): 19 s on 16 vCPUs (AMD EPYC).", "PBEsol+U search for the lowest filling of the orbitals, 2 runs (20 atoms, 12 k-points, spin-polarised, light settings): 8 to 15 s each on 4 vCPUs (AMD EPYC).", "PBEsol+U relaxation (20 atoms, 48 k-points, spin-polarised, 6 steps): 38 s on 16 vCPUs (AMD EPYC).", "PBEsol+U single point with band energies, 3 runs (20 atoms, 200 k-points, spin-polarised): from 15 s (bands at 15 k-points) to 28 s (bands at 203 k-points) on 16 vCPUs (AMD EPYC), summing to 59 s.", "PBEsol+U DFPT permittivity and Born charges with their ground state (20 atoms, 120 k-points, 480-point k-mesh for the field's response in a reduced basis, spin-polarised): 8.2 min on 16 vCPUs (AMD EPYC).", "phono3py and FourPhonon, phonon Boltzmann transport with three-phonon scattering and randomly sampled four-phonon processes, after a fit of force constants to given forces (20 atoms, 315 three-phonon q-points): 5.2 min on 16 vCPUs (Intel Xeon).", "Together these used 27 vCPU-hours."]}}